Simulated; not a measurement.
{"formula": "Mn3CrTe4", "space_group": "P-3m1", "property": "plasma frequency and Fermi velocity", "method": {"name": "r²SCAN", "program": "The DFT code and BoltzTraP2 26.3.1", "known_error": "In our tests on 28 metals, its plasma frequencies missed the measured ones by 13% in the median and were mostly too high, most of all in the magnets Fe and FeSn, at 1.7 and 2.6 times the measured."}, "notes": ["BoltzTraP2 interpolated the bands from 888 irreducible k-points. The sums over the Fermi surface are at 300 K, without spin–orbit coupling. The plasma frequency is Drude's, unscreened. All electrons are taken to have one mean free path λ, which isn't calculated. Correlations that make electrons heavier are left out.", "These are the figures of the magnetic order that is given, and can change much with that order.", "The remaining notes are on the crystal's structure and ground state.", "r²SCAN can give a metal moments that are too large, or that the real one lacks, and can choose the wrong order.", "r²SCAN's large moments on Mn made several metals' volumes over 5% too large in our tests.", "r²SCAN puts the magnetic metals Cr, Fe and Co too low in energy beside many of their compounds, so this crystal's energy above the hull may be too high."], "structure": {"cell": {"a": 4.117, "c": 13.09}, "sites": [["Mn", "1a", 0, 0, 0], ["Mn", "2c", 0, 0, 0.2528], ["Cr", "1b", 0, 0, 0.5], ["Te", "2d", "1/3", "2/3", 0.1263], ["Te", "2d", "1/3", "2/3", 0.6207]], "relaxed_in": "r²SCAN", "starting_structure": "a calculated one from the Materials Project"}, "values": {"plasma_frequency_eV": 1.28, "rms_fermi_velocity_1e5_m_per_s": 1.63, "resistivity_times_mean_free_path_1e-16_ohm_m2": 55.1, "lowest_plasma_frequency_eV": 1.15, "highest_plasma_frequency_eV": 1.34, "resistivity_times_mean_free_path_along_best_axis_1e-16_ohm_m2": 49.3, "resistivity_times_mean_free_path_along_worst_axis_1e-16_ohm_m2": 72.0, "spin_polarisation_of_current_percent": -100}, "ground_state": {"method": "r²SCAN", "program": "dft", "energy_above_hull_meV_per_atom": 77, "magnetic_order": "ferrimagnetic"}, "notes_on_the_results": {"notes": ["The plasma frequency is 1.34 eV in the ab plane and 1.15 along c, with a root mean square of 1.28.", "The resistivity times λ is 49.3 × 10⁻¹⁶ Ω m² in the ab plane and 72.0 along c, with a harmonic mean of 55.1.", "The mean plasma frequency is 0.00 eV for the majority spin and 1.28 eV for the minority spin, which add in squares. In these sums the two spins have 0.00 and 0.57 states per eV and atom. With one relaxation time, the current's spin polarisation is 100%, in favour of the minority spin."]}, "run_times": {"this_property": ["r²SCAN single point with band energies, 8 runs (8 atoms, 576 k-points, spin-polarised): from 13 s (bands at 328 k-points) to 59 s (bands at 320 k-points) on 16 vCPUs, summing to 3.7 min.", "BoltzTraP2, band interpolation and Boltzmann transport, 4 runs (8 atoms): from 3 s (4 bands, 58 irreducible k-points) to 8 s (5 bands, 888 irreducible k-points) on 4 vCPUs (AMD EPYC), summing to 17 s.", "Together these used 61 vCPU-minutes."]}}